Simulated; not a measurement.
{"formula": "Ba2Au3Al4Sn", "space_group": "P-4m2", "property": "electric field gradients and quadrupole couplings", "method": {"name": "r²SCAN", "program": "dft", "known_error": "These runs use's own PAW data, which differ from the ground state's."}, "notes": ["The gradients are for atoms at rest. Vzz is the tensor's principal value of largest size. A coupling is the size of eQVzz/h, for the isotope's tabulated quadrupole moment Q (Stone, IAEA, INDC(NDS)-0833, 2021). A site's number counts its element's sites in the structure's order.", "Spin–orbit coupling is left out, which can move the gradients at and beside Au and Sn. In our tests it moved some heavy elements' by next to nothing, and Bi's in Bi₂Se₃ by over half."], "caution": "Some of these results are doubtful; see the notes after them.", "values": {"sites": {"Ba": {"Vzz_1e21_V_per_m2": 4.22, "asymmetry": 0.98, "isotope": "137Ba", "quadrupole_coupling_size_MHz": 24.1, "highest_NQR_line_MHz": 13.8}, "Au1": {"Vzz_1e21_V_per_m2": -12.2, "asymmetry": 0.0, "Vzz_axis": "along c", "isotope": "197Au", "quadrupole_coupling_size_MHz": 161, "highest_NQR_line_MHz": 80.4}, "Au2": {"Vzz_1e21_V_per_m2": -1.76, "asymmetry": 0.37, "Vzz_axis": "along c (towards a neighbouring Al)", "isotope": "197Au", "quadrupole_coupling_size_MHz": 23.3, "highest_NQR_line_MHz": 11.9}, "Al1": {"Vzz_1e21_V_per_m2": -0.39, "asymmetry": 0.0, "isotope": "27Al", "quadrupole_coupling_size_MHz": 1.37, "highest_NQR_line_MHz": 0.411}, "Al2": {"Vzz_1e21_V_per_m2": 0.14, "asymmetry": 0.0, "isotope": "27Al", "quadrupole_coupling_size_MHz": 0.488, "highest_NQR_line_MHz": 0.146}, "Al3": {"Vzz_1e21_V_per_m2": -0.59, "asymmetry": 0.31, "isotope": "27Al", "quadrupole_coupling_size_MHz": 2.1, "highest_NQR_line_MHz": 0.619}, "Sn": {"Vzz_1e21_V_per_m2": -19.5, "asymmetry": 0.0}}}, "structure": {"cell": {"a": 4.636, "c": 10.889}, "sites": [["Ba", "2g", 0, 0.5, 0.2535], ["Au", "1a", 0, 0, 0], ["Au", "2g", 0, 0.5, 0.6186], ["Al", "1c", 0.5, 0.5, 0.5], ["Al", "1d", 0, 0, 0.5], ["Al", "2g", 0, 0.5, 0.8588], ["Sn", "1b", 0.5, 0.5, 0]], "relaxed_in": "r²SCAN", "starting_structure": "a calculated one from the Alexandria database"}, "ground_state": {"method": "r²SCAN", "program": "dft", "energy_above_hull_meV_per_atom": 72, "magnetic_order": "none"}, "notes_on_the_results": {"notes": ["At Au2, a coarser mesh of k-points changes the gradient by 7%.", "By Löwdin's projections in the DFT code, Au1's d orbitals hold 9.63 electrons, and dxy + dx²−y² − (dxz + dyz)/2 − dz² is +0.01, with z along the axis of Vzz; Au2's d orbitals hold 9.56 electrons, and dxy + dx²−y² − (dxz + dyz)/2 − dz² is −0.01, with z along the axis of Vzz. These counts move charge from anions to cations, so they compare only between sites with like neighbours, and to about 0.03 electron. A positive imbalance makes Vzz more positive, but uneven p orbitals, which aren't counted, often outweigh it.", "The gradient at Au1 and Au2 is less sure than the known error says. Those of linear gold(I) were 11 to 38% too small, and those of square-planar gold(III) up to 1.9 mm/s off, most of all where the measured one is near zero.", "At Ba, Al1, Al2, Al3 and Sn, a coarser mesh of k-points may change the gradient by up to a quarter, or by 0.04 × 10²¹ V/m² where it is small.", "Where the asymmetry is near 1, Vzz's sign and axis say little."]}, "run_times": {"this_property": ["r²SCAN single point with electric field gradients (10 atoms, 1,620 k-points): 1.8 min on 4 vCPUs (Intel Xeon).", "r²SCAN single point with electric field gradients on a coarser k-mesh as a check (10 atoms, 784 k-points): 66 s on 4 vCPUs (Intel Xeon).", "r²SCAN single point (10 atoms, 384 k-points): 66 s on 4 vCPUs (Intel Xeon).", "Together these used 16 vCPU-minutes."]}}